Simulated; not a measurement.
{"formula": "Sr2YInTe5", "space_group": "Cmc2_1", "property": "band gap under pressure", "method": {"name": "r²SCAN+rVV10, from cells of slightly less and more volume with the shape and atoms relaxed, at 0 K", "program": "dft", "known_error": "In our tests of r²SCAN on nine mostly stiff crystals without moments, the gap's dE/d ln V was on average 1.0 eV from the measured one and its dE/dP 7 meV per GPa, though a soft crystal's error per GPa can be many times that."}, "notes": ["The slopes leave out spin–orbit coupling, which can change them.", "The remaining notes are on the crystal's structure and ground state.", "The gap in r²SCAN+rVV10 is typically 20 to 30% too narrow, by our tests.", "With spin–orbit coupling a gap in r²SCAN+rVV10 is usually too narrow, so it needn't be nearer the real one than the gap without."], "caution": "Some of these results are doubtful; see the notes after them.", "structure": {"cell": {"a": 4.44, "b": 19.789, "c": 13.909}, "sites": [["Sr", "4a", 0, 0.1178, 0], ["Sr", "4a", 0, 0.1302, 0.3611], ["Y", "4a", 0, 0.209, 0.6591], ["In", "4a", 0, 0.4447, 0.2423], ["Te", "4a", 0, 0.0482, 0.6212], ["Te", "4a", 0, 0.2898, 0.0095], ["Te", "4a", 0, 0.3095, 0.3176], ["Te", "4a", 0, 0.3602, 0.6778], ["Te", "4a", 0, 0.495, 0.9175]], "relaxed_in": "r²SCAN+rVV10", "starting_structure": "a calculated one from the Alexandria database"}, "values": {"gap_slope_with_pressure_meV_per_GPa": 14.0, "gap_slope_with_log_volume_eV": -0.49, "least_direct_gap_slope_with_log_volume_eV": -0.49, "hydrostatic_bulk_modulus_GPa": 34.8}, "ground_state": {"method": "r²SCAN+rVV10", "program": "dft", "energy_above_hull_meV_per_atom": 12, "band_gap_eV": 1.26, "band_gap_with_spin_orbit_eV": 1.02, "magnetic_order": "none"}, "notes_on_the_results": {"notes": ["With 2% less and more volume (steps of 0.02 in ln V), and the shape and atoms relaxed, the pressure changes by +0.73 and −0.66 GPa, which is a bulk modulus of 34.8 GPa. Each 1% of volume changes a by 0.25%, b by 0.43% and c by 0.33%.", "The r²SCAN+rVV10 gap changes by +9 meV when squeezed and by −10 meV when stretched, so dE/d ln V is −0.49 eV and dE/dP is 14.0 meV per GPa.", "The gap stays direct, so the least direct gap has nearly the same slope.", "A slope of under 1 eV in the volume is within the method's error, so even its sign is unsure."]}, "run_times": {"this_property": ["r²SCAN+rVV10 relaxation in a fixed cell, 6 runs (18 atoms, 80 k-points): from 23 s (1 step) to 77 s (6 steps) on 16 vCPUs, summing to 5.4 min.", "r²SCAN+rVV10 single point with band energies, 3 runs (18 atoms, 20 k-points, bands at 21 k-points): 14 to 36 s each on 16 vCPUs, summing to 71 s.", "Together these used 1.8 vCPU-hours."]}}